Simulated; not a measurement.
{"subject": "Segregation of Ru to the coincidence interface of Ir(111) with two sheets of graphene", "series": ["Guests at the coincidence interface of Ir(111) with two sheets of graphene, in which the guest changes", "Ru at the interfaces of Ir (fcc), in which the other material or the faces that meet changes"], "method": "Plane-wave PAW r²SCAN+rVV10, at a cutoff of 570 eV, with no spin–orbit coupling, zero-point energy or entropy. The periodic cell has 142 sites and one guest for every 0.83 nm² of the interface, 9.8 Å from its images. Its size is fixed, and its second interface, whose atoms are held, is 14.4 Å away across the Ir. The learned potential PET-MAD proposed forms at the interface from 25 starts. r²SCAN+rVV10 relaxed 6 of those forms, mostly the likeliest to be lowest. The perfect crystal, in a cell of 108 sites, was searched likewise. The starts had the guest both on sites and in holes, and an atom that it replaces goes to the perfect crystal. A guest beside a vacancy wasn't tried, and a large one may lie lower there. Nor was it tried on the sites of the C or inside that, where it may lie lower. Relaxations ran to 0.015 eV/Å, looser than the program's default, on 6 k-points with a Gaussian smearing of 0.25 eV. Each energy is a single point on 36 k-points, at a smearing of 0.15 eV, with a search for lower electronic states, extrapolated to no smearing. In those the program solves a few k-points and interpolates to the rest, which isn't its default, and the search's trials take a coarser mesh. The other cells' meshes are about as dense. The other methods are such single points on r²SCAN+rVV10's lowest structures, scaled to their own volume of Ir: rev-vdW-DF2 (390 eV, lengths × 1.0068) and RPBE+D4 (390 eV, lengths × 0.9969). Neighbours are an element's atoms up to 1.25 times as far as its nearest. A segregation energy is a form's energy less that of the guest's lowest form in the perfect crystal, so a negative one means that the interface binds it. Whether the guest would dissolve or precipitate isn't tested.", "known_errors": "In our tests on 6 cases at interfaces, twice the area moved the lowest segregation energy by 0.04 eV on average (8% of the mean size, and at most 0.11 eV), and the change in the work of separation by 0.07 eV on average (8% of the mean size, and at most 0.18 eV). Harder searches on other potentials found a form over 0.05 eV lower, in the bulk or at the interface, in none of 20 random cases, and on the faces in 4 of 20. None of those tests had a compound wire or SiO2. ", "lab_check": "Too few measurements could be compared to pass or fail our segregation energies at interfaces. Against the only one, a loosely measured enthalpy at Al's interface with Al₂O₃, r²SCAN bound the guest too weakly, by 57% of the measured size.", "clean_interface": {"method": "r²SCAN+rVV10", "surface_cells_of_wire_and_partner": [13, 16], "angle_between_their_shortest_lattice_vectors_deg": 13.9, "wire_strain_percent": 0, "partner_principal_strains_percent": [-0.5, -0.5], "wire_thickness_A": 14.4, "partner_thickness_A": 6.8, "wire_atoms_in_a_full_layer": 13, "wire_atoms_added_at_the_interface": 0, "wires_outer_layers": [{"atoms": 13, "spacing_from_the_partners_first_layer_A": 3.46}], "pairs_across_the_interface": {"Ir-C": {"shortest_A": 3.44}}, "work_of_separation_J_m2": 0.58, "work_of_parting_one_layer_within_the_wire_J_m2": 6.01, "found_by": "learned potentials' searches over translations and the number of the wire's atoms, with the lowest forms relaxed in r²SCAN+rVV10. The orientation and termination were chosen, and the interface was kept sharp."}, "in_the_perfect_crystal": [{"form": "in place of Ir", "r²SCAN+rVV10": {"site_without_the_guest": {"neighbours": "12 Ir at a mean 2.71 Å", "Voronoi_volume_A3": 14.1}, "guest_to_neighbours_A": {"Ir": [2.7, 2.7, 2.7, 2.7, 2.7, 2.7, 2.7, 2.7, 2.7, 2.7, 2.7, 2.7]}, "guest_Voronoi_volume_A3": 13.9, "largest_move_of_the_host_A": 0.01, "guest_Bader_charge_e": 0.38, "guest_Hirshfeld_moment_muB": 0.0}, "rev-vdW-DF2": {"guest_Hirshfeld_moment_muB": 0.0}, "RPBE+D4": {"guest_Hirshfeld_moment_muB": 0.0}}], "at_the_interface": [{"form": "in place of Ir, 3.9 Å from the plane", "such_places_per_nm2": 3.63, "r²SCAN+rVV10": {"site_without_the_guest": {"neighbours": "12 Ir at a mean 2.70 Å", "Voronoi_volume_A3": 13.9}, "guest_to_neighbours_A": {"Ir": [2.65, 2.65, 2.65, 2.7, 2.7, 2.7, 2.7, 2.7, 2.7, 2.7, 2.7, 2.7]}, "guest_Voronoi_volume_A3": 13.7, "largest_move_of_the_host_A": 0.02, "guest_Bader_charge_e": 0.44, "guest_Hirshfeld_moment_muB": 0.0, "segregation_energy_eV": -0.11}, "rev-vdW-DF2": {"guest_Hirshfeld_moment_muB": 0.0}, "RPBE+D4": {"guest_Hirshfeld_moment_muB": 0.0}}, {"form": "in place of Ir, 3.9 Å from the plane (the tightest site)", "such_places_per_nm2": 3.63, "r²SCAN+rVV10": {"site_without_the_guest": {"neighbours": "12 Ir at a mean 2.70 Å", "Voronoi_volume_A3": 13.9}, "guest_to_neighbours_A": {"Ir": [2.65, 2.65, 2.66, 2.7, 2.7, 2.7, 2.7, 2.7, 2.7, 2.7, 2.7, 2.7]}, "guest_Voronoi_volume_A3": 13.7, "largest_move_of_the_host_A": 0.06, "guest_Bader_charge_e": 0.44, "guest_Hirshfeld_moment_muB": 0.0, "segregation_energy_eV": -0.11}}, {"form": "in place of Ir, 3.9 Å from the plane", "such_places_per_nm2": 3.63, "r²SCAN+rVV10": {"site_without_the_guest": {"neighbours": "12 Ir at a mean 2.70 Å", "Voronoi_volume_A3": 13.9}, "guest_to_neighbours_A": {"Ir": [2.65, 2.65, 2.66, 2.7, 2.7, 2.7, 2.7, 2.7, 2.7, 2.7, 2.7, 2.7]}, "guest_Voronoi_volume_A3": 13.7, "largest_move_of_the_host_A": 0.04, "guest_Bader_charge_e": 0.44, "guest_Hirshfeld_moment_muB": 0.0, "segregation_energy_eV": -0.11}}, {"form": "in place of Ir, 3.9 Å from the plane", "such_places_per_nm2": 3.63, "r²SCAN+rVV10": {"site_without_the_guest": {"neighbours": "12 Ir at a mean 2.70 Å", "Voronoi_volume_A3": 13.9}, "guest_to_neighbours_A": {"Ir": [2.65, 2.65, 2.65, 2.7, 2.7, 2.7, 2.7, 2.7, 2.7, 2.7, 2.7, 2.7]}, "guest_Voronoi_volume_A3": 13.7, "largest_move_of_the_host_A": 0.07, "guest_Bader_charge_e": 0.44, "guest_Hirshfeld_moment_muB": 0.0, "segregation_energy_eV": -0.11}}, {"form": "in place of Ir, 3.9 Å from the plane", "such_places_per_nm2": 1.21, "r²SCAN+rVV10": {"site_without_the_guest": {"neighbours": "12 Ir at a mean 2.70 Å", "Voronoi_volume_A3": 13.9}, "guest_to_neighbours_A": {"Ir": [2.65, 2.65, 2.66, 2.7, 2.7, 2.7, 2.7, 2.7, 2.7, 2.7, 2.7, 2.7]}, "guest_Voronoi_volume_A3": 13.7, "largest_move_of_the_host_A": 0.06, "guest_Bader_charge_e": 0.44, "guest_Hirshfeld_moment_muB": 0.0, "segregation_energy_eV": -0.11}}, {"form": "in place of Ir, 1.7 Å from the plane (the roomiest site)", "such_places_per_nm2": 3.63, "r²SCAN+rVV10": {"site_without_the_guest": {"neighbours": "9 Ir at a mean 2.70 Å and 9 C at a mean 3.96 Å", "Voronoi_volume_A3": 17.5}, "guest_to_neighbours_A": {"Ir": [2.63, 2.64, 2.64, 2.71, 2.71, 2.71, 2.71, 2.71, 2.71], "C": [3.62, 3.68, 3.74, 3.86, 3.91, 3.97, 4.22, 4.3, 4.42]}, "guest_Voronoi_volume_A3": 17.3, "largest_move_of_the_host_A": 0.06, "guest_Bader_charge_e": 0.32, "guest_Hirshfeld_moment_muB": 0.0, "segregation_energy_eV": 0.28}}], "lowest_form": {"segregation_energy_eV": {"r²SCAN+rVV10": -0.11, "rev-vdW-DF2": -0.09, "RPBE+D4": -0.1}, "agreement": "The methods agree on the sign. In r²SCAN+rVV10, rev-vdW-DF2 and RPBE+D4 the interface binds the guest. They span 0.02 eV, or 18% of the largest."}, "cohesion": {"method": "The cell is parted between its two materials by 13 Å of vacuum, with a dipole correction, and relaxed. The change in the work of separation is the guest's energy on the faces less that in its lowest form at the interface (Rice and Wang's measure), so a positive one strengthens it and a negative one embrittles it. This is ideal brittle parting, with no plasticity, and it matters only as far as the guest gathers there. r²SCAN+rVV10 relaxed 4 of the potential's forms on the faces. The two materials stay joined at the cell's second interface.", "lab_check": "This sort missed its lab check, of the sign of a guest's effect on adhesion. With the guest in the lowest form that counted on either face, r²SCAN (in some cases r²SCAN+rVV10) had the right sign in 12 of 13 cases where it lowers a measured adhesion, and in 6 of 11 where it raises one (3 of 11 before we found values on oxides' faces unsound, and stopped counting them). With the guest kept on the wire's face those were 9 of 13 and 9 of 11. Most of the measurements are loose, and a bare face can be far more reactive than a real one.", "with_the_guest_on_the_face_of_the_wire": {"form": "in place of Ir, 2.2 Å beneath the outermost plane of the face of Ir", "r²SCAN+rVV10": {"site_without_the_guest": {"neighbours": "12 Ir at a mean 2.70 Å", "Voronoi_volume_A3": 13.9}, "guest_to_neighbours_A": {"Ir": [2.65, 2.65, 2.65, 2.7, 2.7, 2.7, 2.7, 2.7, 2.7, 2.7, 2.7, 2.7]}, "guest_Voronoi_volume_A3": 13.7, "largest_move_of_the_host_A": 0.07, "guest_Bader_charge_e": 0.44, "guest_Hirshfeld_moment_muB": 0.0, "change_in_work_function_eV": -0.01, "segregation_energy_eV": -0.11}, "rev-vdW-DF2": {"guest_Hirshfeld_moment_muB": 0.0}, "RPBE+D4": {"guest_Hirshfeld_moment_muB": 0.0}, "change_in_work_of_separation_eV_per_guest": {"r²SCAN+rVV10": 0.0, "rev-vdW-DF2": 0.0, "RPBE+D4": 0.0}, "at_this_coverage": {"r²SCAN+rVV10": {"J_m2": 0.0, "percent_of_the_clean_work": 0.0}}, "agreement": "In r²SCAN+rVV10, rev-vdW-DF2 and RPBE+D4 the value is within 0.05 eV of zero."}, "with_the_guest_on_the_face_of_the_other_material": {"form": "added, 1.7 Å beyond the outermost plane of the face of C", "r²SCAN+rVV10": {"guest_to_neighbours_A": {"C": [2.25, 2.25, 2.25, 2.25, 2.25, 2.25]}, "largest_move_of_the_host_A": 0.09, "guest_Bader_charge_e": 0.45, "guest_Hirshfeld_moment_muB": 1.71, "change_in_work_function_eV": -0.85, "segregation_energy_eV": 5.43}, "rev-vdW-DF2": {"guest_Hirshfeld_moment_muB": 1.49}, "RPBE+D4": {"guest_Hirshfeld_moment_muB": 1.52}, "change_in_work_of_separation_eV_per_guest": {"r²SCAN+rVV10": 5.54, "rev-vdW-DF2": 5.54, "RPBE+D4": 5.77}, "at_this_coverage": {"r²SCAN+rVV10": {"J_m2": 1.07, "percent_of_the_clean_work": 185.0}}, "agreement": "The methods agree on the sign. In r²SCAN+rVV10, rev-vdW-DF2 and RPBE+D4 it raises the work of this parting, which isn't the easiest. They span 0.23 eV, or 4% of the largest."}}, "structure": {"about": "The lowest form at the interface, relaxed in r²SCAN+rVV10, in Å, from the guest outwards. The interface is normal to z.", "cell": [[9.488, 2.348, 0.0], [-6.777, 7.043, 0.0], [0.0, 0.0, 21.22]], "atoms": "Ru 0.00 0.00 0.00; Ir 1.34 -0.78 2.15; Ir -1.35 -0.77 2.15; Ir 0.00 1.56 2.15; Ir -1.35 -2.34 -0.01; Ir -2.70 0.00 -0.01; Ir -1.35 2.34 -0.01; Ir 2.70 0.00 -0.01; Ir 1.35 2.34 -0.01; Ir 1.35 -2.34 -0.01; Ir 1.35 0.78 -2.21; Ir 0.00 -1.56 -2.21; Ir -1.35 0.78 -2.21; Ir 2.71 1.56 2.15; Ir 0.00 -3.13 2.16; Ir -2.71 1.57 2.16; Ir -2.71 -1.56 -2.21; Ir 2.71 -1.56 -2.21; Ir 0.00 3.13 -2.21; Ir 2.71 -3.13 2.15; Ir 4.07 -0.78 2.15; Ir -2.71 -3.13 2.15; Ir -4.07 -0.78 2.15; Ir 1.36 3.92 2.15; Ir -1.35 3.92 2.15; Ir -4.06 2.34 -0.02; Ir 4.06 -2.34 -0.02; Ir -1.35 -3.91 -2.21; Ir 4.06 0.78 -2.21; Ir 1.36 -3.91 -2.21; Ir -2.71 3.13 -2.21; Ir 2.71 3.13 -2.21; Ir -4.07 0.78 -2.21; Ir 1.35 -0.78 -4.44; Ir -1.35 -0.78 -4.44; Ir 0.00 1.57 -4.44; Ir -5.43 0.00 -0.01; Ir 5.43 0.00 -0.01; Ir 0.00 -3.13 -4.44; Ir 2.71 1.57 -4.44; Ir -2.71 1.57 -4.44; C 0.33 -0.17 5.65; C -1.03 0.22 5.63; C 1.35 0.80 5.66; C 0.67 -1.54 5.63; C -1.36 1.59 5.62; C -2.04 -0.76 5.61; Ir -5.42 1.56 2.15; Ir 5.42 -1.56 -2.21; Ir 2.71 -3.13 -4.44; Ir -2.71 -3.13 -4.44; Ir -4.07 -0.78 -4.44; Ir 4.07 -0.78 -4.44; Ir 1.35 3.91 -4.44; Ir -1.36 3.91 -4.44; C 1.01 2.17 5.65; C -0.35 -2.52 5.61; C -0.35 2.56 5.63; C -1.70 -2.13 5.61; C 2.70 0.41 5.65; C 2.02 -1.93 5.62; C 3.04 -0.96 5.63; C -2.72 1.98 5.60; C -3.40 -0.37 5.61; Ir 0.00 0.00 -6.64; C 2.02 3.15 5.63; C -3.74 1.00 5.60; C -0.01 -3.89 5.61; C -0.69 3.93 5.61; C 3.72 1.39 5.63; C 2.36 -3.30 5.60; C -2.72 -3.11 5.60; Ir 1.36 -2.34 -6.64; Ir -6.77 2.35 -0.01; Ir 2.71 0.00 -6.64; Ir -1.36 -2.34 -6.64; Ir 1.35 2.35 -6.64; Ir -2.71 0.00 -6.64; Ir -1.35 2.35 -6.64; Ir 6.78 -2.35 -0.01; Ir -5.42 1.57 -4.44; C -3.06 3.35 5.60; C 4.40 -1.35 5.61; C -4.42 -1.35 5.61; C -5.09 1.39 5.60; C 5.41 -0.37 5.61; C 4.73 -2.72 5.61; Ir 4.07 -2.34 -6.64; Ir -4.07 2.35 -6.64; C -5.43 2.76 5.60; C -6.11 0.41 5.62; Ir 5.42 0.00 -6.64; Ir -5.42 0.00 -6.64; Ir -1.36 0.78 -8.81; Ir 0.00 -1.56 -8.81; Ir 1.36 0.78 -8.81; C -1.02 0.20 8.96; C 0.00 1.18 8.96; C -0.68 -1.17 8.96; C 1.36 0.78 8.98; C 0.68 -1.56 8.96; C 1.69 -0.59 8.96; C -2.37 0.59 8.93; C 7.11 -2.13 5.61; C -0.34 2.55 8.96; Ir 2.71 -1.56 -8.81; Ir 0.00 3.13 -8.81; Ir -2.71 -1.56 -8.81; C -1.69 -2.15 8.96; C 2.37 1.76 8.96; C 1.02 -2.93 8.93; C 3.05 -0.98 8.96; C -2.71 1.96 8.92; C -1.70 2.94 8.93; C -3.39 -0.39 8.94; C -3.05 -1.76 8.96; C 0.68 3.52 8.96; C 2.03 3.13 8.96; C -1.36 -3.52 8.96; Ir 1.36 -3.91 -8.81; Ir -2.71 3.13 -8.81; Ir -4.07 0.79 -8.81; Ir -1.36 -3.91 -8.81; Ir 4.06 0.79 -8.81; Ir 2.71 3.13 -8.81; C 0.00 -3.91 8.94; Ir 6.78 -2.35 -6.64; Ir -6.78 2.35 -6.64; C 3.73 1.37 8.96; C 2.37 -3.32 8.92; C 3.39 -2.35 8.93; C 4.07 0.00 8.96; C -7.80 2.17 5.61; C -4.07 2.35 8.91; C -4.74 0.00 8.93; C -5.08 1.37 8.92; Ir 5.42 -1.57 -8.81; C 5.42 -0.39 8.96; C 4.74 -2.74 8.94; C 5.76 -1.76 8.96; C -6.44 1.76 8.93; C 7.12 -2.15 8.96"}, "run_times": ["r²SCAN+rVV10 stresses of the perfect crystal, for its lattice, in the DFT code (1 atoms): 8 s on 16 vCPUs (AMD EPYC).", "relaxations with the learned potential PET-MAD, which propose the guest's sites, 3 runs (108 to 142 atoms): 98 to 208 s each on 16 vCPUs (AMD EPYC).", "r²SCAN+rVV10 relaxation, 12 runs (108 to 142 atoms): 209 to 2,450 s each on 8 vCPUs (AMD EPYC, Intel Xeon).", "r²SCAN+rVV10 single point, with a search for lower electronic states, in the DFT code, 9 runs (108 to 142 atoms): 497 to 2,069 s each on 16 vCPUs (AMD EPYC, Intel Xeon).", "rev-vdW-DF2 stresses of the perfect crystal, for its lattice, in the DFT code (1 atoms): 9 s on 16 vCPUs (AMD EPYC).", "rev-vdW-DF2 single point, with a search for lower electronic states, in the DFT code, 2 runs (108 to 142 atoms): 109 to 244 s each on 16 vCPUs (AMD EPYC).", "rev-vdW-DF2 single point, with a search for lower electronic states, in the DFT code, 3 runs (108 to 142 atoms): 17 to 24 s each on one H200.", "RPBE+D4 stresses of the perfect crystal, for its lattice, in the DFT code (1 atoms): 8 s on 16 vCPUs (AMD EPYC).", "RPBE+D4 single point, with a search for lower electronic states, in the DFT code, 2 runs (108 to 142 atoms): 340 to 379 s each on 16 vCPUs (AMD EPYC, Intel Xeon).", "RPBE+D4 single point, with a search for lower electronic states, in the DFT code, 3 runs (108 to 142 atoms): 20 to 22 s each on one H200.", "r²SCAN+rVV10 relaxation (142 atoms): 42 s on one H200.", "r²SCAN+rVV10 relaxation, 3 runs (142 to 143 atoms): 474 to 1,569 s each on 16 vCPUs (AMD EPYC, Intel Xeon).", "r²SCAN+rVV10 relaxation, 3 runs (142 to 143 atoms): 46 to 63 s each on one H100.", "r²SCAN+rVV10 single point, with a search for lower electronic states, in the DFT code (142 atoms): 64 s on one H200.", "r²SCAN+rVV10 single point, with a search for lower electronic states, in the DFT code, 3 runs (142 to 143 atoms): 43 to 82 s each on one H100.", "rev-vdW-DF2 single point, with a search for lower electronic states, in the DFT code, 2 runs (142 to 143 atoms): 25 to 28 s each on one H100.", "RPBE+D4 single point, with a search for lower electronic states, in the DFT code, 2 runs (142 to 143 atoms): 24 to 25 s each on one H100."]}